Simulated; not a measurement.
{"formula": "CaZrFe4Si4", "space_group": "P4/mmm", "property": "electric field gradients and quadrupole couplings", "method": {"name": "r²SCAN", "program": "dft", "known_error": "In our tests on 74 crystals, none a known magnet or with a U, 83 quadrupole couplings lay typically 10% from the measured ones, but small ones can be far off, and in four salts with nearly degenerate d orbitals Fe's Mössbauer splittings were mostly 1.6 to 3 times too large."}, "notes": ["The gradients are for atoms at rest. Vzz is the tensor's principal value of largest size. A coupling is the size of eQVzz/h, for the isotope's tabulated quadrupole moment Q (Stone, IAEA, INDC(NDS)-0833, 2021). A site's number counts its element's sites in the structure's order.", "The gradients are those of the magnetic state, whose order, uneven filling of the orbitals or slight distortion can give a site a gradient or an asymmetry that the structure's symmetry forbids. Where it makes a site's atoms differ, the largest is given. An NQR line leaves out the hyperfine field of that order, which would split it.", "The remaining notes are on the crystal's structure and ground state.", "r²SCAN puts the magnetic metals Cr, Fe and Co too low in energy beside many of their compounds, so one that has been made can seem unstable, most of all where that element is among its competing phases.", "r²SCAN can give a metal moments that are too large, or that the real one lacks, and can choose the wrong order."], "caution": "Some of these results are doubtful; see the notes after them.", "structure": {"cell": {"a": 3.777, "c": 10.511}, "sites": [["Ca", "1a", 0, 0, 0], ["Zr", "1d", 0.5, 0.5, 0.5], ["Fe", "4i", 0, 0.5, 0.2553], ["Si", "2g", 0, 0, 0.3902], ["Si", "2h", 0.5, 0.5, 0.1169]], "relaxed_in": "r²SCAN", "starting_structure": "a calculated one, made by putting other elements into a structure from the Materials Project or the Crystallography Open Database and relaxing it with the learned potential PET-OMat"}, "values": {"sites": {"Ca": {"Vzz_1e21_V_per_m2": -0.54, "asymmetry": 0.0, "Vzz_axis": "along c", "isotope": "43Ca", "quadrupole_coupling_size_MHz": 0.534, "highest_NQR_line_MHz": 0.114}, "Zr": {"Vzz_1e21_V_per_m2": -2.02, "asymmetry": 0.0, "isotope": "91Zr", "quadrupole_coupling_size_MHz": 8.61, "highest_NQR_line_MHz": 2.58}, "Fe": {"Vzz_1e21_V_per_m2": 0.52, "asymmetry": 0.08}, "Si1": {"Vzz_1e21_V_per_m2": 0.36, "asymmetry": 0.0}, "Si2": {"Vzz_1e21_V_per_m2": 1.61, "asymmetry": 0.0}}}, "ground_state": {"method": "r²SCAN", "program": "dft", "energy_above_hull_meV_per_atom": 32, "magnetic_order": "ferromagnetic"}, "notes_on_the_results": {"notes": ["At Zr, Fe, Si1 and Si2, a coarser mesh of k-points may change the gradient by up to a quarter, or by 0.04 × 10²¹ V/m² where it is small."]}, "run_times": {"this_property": ["r²SCAN single point with electric field gradients, 2 runs (10 atoms, spin-polarised): 42 s (1,200 k-points) and 56 s (2,560 k-points) on 16 vCPUs (AMD EPYC)."]}}